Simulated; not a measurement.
{"formula": "IrP3", "space_group": "Im-3", "property": "band gap under pressure", "method": {"name": "r²SCAN, from cells of slightly less and more volume with the shape and atoms relaxed, at 0 K", "program": "dft", "known_error": "In our tests of r²SCAN on nine mostly stiff crystals without moments, the gap's dE/d ln V was on average 1.0 eV from the measured one and its dE/dP 7 meV per GPa, though a soft crystal's error per GPa can be many times that."}, "notes": ["The slopes leave out spin–orbit coupling, which can change them."], "caution": "The crystal's structure or ground state is in some doubt; see the notes after the results.", "values": {"gap_slope_with_pressure_meV_per_GPa": -9.4, "gap_slope_with_log_volume_eV": 1.72, "least_direct_gap_slope_with_log_volume_eV": 1.5, "hydrostatic_bulk_modulus_GPa": 183}, "structure": {"cell": {"a": 8.043}, "sites": [["Ir", "8c", 0.25, 0.25, 0.25], ["P", "24g", 0, 0.1393, 0.3542]], "relaxed_in": "r²SCAN", "starting_structure": "a calculated one from the Materials Project"}, "ground_state": {"method": "r²SCAN", "program": "dft", "energy_above_hull_meV_per_atom": 0, "band_gap_eV": 0.31, "band_gap_with_spin_orbit_eV": 0.37, "magnetic_order": "none"}, "notes_on_the_results": {"notes": ["With 1% less and more volume (steps of 0.01 in ln V), and the shape and atoms relaxed, the pressure changes by +1.88 and −1.79 GPa, which is a bulk modulus of 183 GPa.", "The r²SCAN gap changes by −18 meV when squeezed and by +16 meV when stretched, so dE/d ln V is 1.72 eV and dE/dP is −9.4 meV per GPa.", "The least direct gap changes by −16 meV when squeezed and by +14 meV when stretched, so its dE/d ln V is 1.50 eV and its dE/dP is −8.2 meV per GPa.", "The remaining notes are on the crystal's structure and ground state.", "In r²SCAN, a gap as narrow as this crystal's is often half the real one, or less."]}, "run_times": {"this_property": ["r²SCAN relaxation in a fixed cell, 3 runs (16 atoms, 6×6×6 k-mesh): from 8 s (2 steps) to 12 s (3 steps) on 16 vCPUs (AMD EPYC), summing to 28 s.", "r²SCAN single point with band energies, 3 runs (16 atoms, 5×5×5 k-mesh, bands at 28 k-points): 11 to 12 s each on 4 vCPUs (AMD EPYC), summing to 34 s.", "Together these used 9.7 vCPU-minutes."]}}